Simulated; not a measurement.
{"formula": "CaLa2N", "space_group": "P-3m1", "property": "relaxed structure and formation energy", "method": {"name": "r²SCAN+rVV10", "program": "dft"}, "notes": ["A learned potential took the relaxation's first steps, and DFT finished it. No distortion of lower symmetry was looked for, except any that an order of spins or orbitals brings, so the crystal may be unstable against one.", "The hull is built from a list of measured and predicted phases of these elements, in the same method. Most of those were relaxed by a learned potential and then loosely by DFT, which in a few left the potential's cell as it was.", "The states at the Fermi level are averaged over about 0.1 eV.", "The formation energy is relative to fcc Ca, double hcp La and N₂ molecules.", "Our list of phases has no other structure of this formula, so none was compared.", "r²SCAN+rVV10 can give a metal moments that are too large, or that the real one lacks, and can choose the wrong order."], "caution": "Some of these results are doubtful; see the notes after them.", "structure": {"cell": {"a": 3.752, "c": 9.796}, "sites": [["Ca", "1a", 0, 0, 0], ["La", "2d", "1/3", "2/3", 0.3578], ["N", "1b", 0, 0, 0.5]], "relaxed_in": "r²SCAN+rVV10", "before_relaxation": {"source": "a calculated one from the Alexandria database", "space_group": "P-3m1", "cell": {"a": 3.742, "c": 9.869}, "sites": [["Ca", "1a", 0, 0, 0], ["La", "2d", "1/3", "2/3", 0.3587], ["N", "1b", 0, 0, 0.5]]}}, "values": {"formation_energy_eV_per_atom": -0.77, "energy_above_hull_meV_per_atom": 39, "cohesive_energy_eV_per_atom": 4.64, "band_gap_eV": 0.0, "states_at_fermi_level_per_eV_per_atom": 0.42, "unenhanced_sommerfeld_coefficient_mJ_per_K2_per_mol_of_atoms": 0.98, "density_g_per_cm3": 4.61, "volume_Å3_per_atom": 29.86, "magnetic_order": "ferromagnetic", "kind_of_order_is_decided_in_this_method": false, "net_moment_μB_per_formula_unit": 0.9, "dimensions_of_bonding": 3, "is_polar": false, "nearest_neighbours_Å": {"La–N": 2.58, "Ca–Ca": 3.75}, "neighbours": {"Ca": "6 Ca at 3.75 Å and 6 La at 4.12 Å [cuboctahedron]", "La": "3 N at 2.58 Å, 9 La (3 at 3.53 and 6 at 3.75 Å) and 3 Ca at 4.12 Å", "N": "6 La at 2.58 Å [NLa₆ octahedron, angles 86 to 94°]"}, "lowest_mixture_of_other_formulas": [{"formula": "La4N3", "space_group": "R-3m", "share_of_atoms": 0.583, "formation_energy_eV_per_atom": -1.388, "structure_is_from": "OQMD"}, {"formula": "Ca", "share_of_atoms": 0.25}, {"formula": "La", "share_of_atoms": 0.167}], "energy_above_that_mixture_meV_per_atom": 39}, "notes_on_the_results": {"notes": ["A rougher run with slight opposed spins ended close enough in energy to parallel spins that those may not be the lowest, so the kind of order isn't decided.", "Through its 3 N, La shares edges with 3 La, and corners with 9 La (La–N–La 94 to 180°). That count leaves out Ca.", "The relaxed crystal is itself among the listed phases, one from Alexandria."], "on_the_method": {"known_error": "On compounds with a large volume per atom in our tests, it missed measured formation enthalpies by 0.06 eV per atom and volumes by 1.7% on average. Its competing phases and elements may have used any of our builds. Put on one zero, their energies agreed within 0.13 meV per atom in nine of ten, but about one magnetic run in fifty ended in another state."}}, "run_times": {"relaxation_and_ground_state": ["The learned potential PET-MAD, first guess at the structure, which DFT may not use (4 atoms): 15 s on 4 vCPUs (AMD EPYC).", "r²SCAN+rVV10 single point, 6 runs: from 8 s (4 atoms, 432 k-points, light settings) to 28 s (4 atoms, 576 k-points, spin-polarised, light settings) on 4 vCPUs (AMD EPYC), summing to 1.7 min.", "r²SCAN+rVV10 single point, 2 runs (8 atoms, spin-polarised, light settings): 11 s (288 k-points) and 14 s (216 k-points) on 16 vCPUs (AMD EPYC).", "r²SCAN+rVV10 relaxation, 3 runs (4 atoms): from 12 s (400 k-points, spin-polarised, 5 steps) to 31 s (1,944 k-points, spin-polarised, 4 steps) on 16 vCPUs (AMD EPYC), summing to 59 s.", "r²SCAN+rVV10 relaxation (4 atoms, 400 k-points, 5 steps): 16 s on 4 vCPUs (AMD EPYC).", "r²SCAN+rVV10 single point with band energies (4 atoms, 1,944 k-points, bands at 202 k-points, spin-polarised): 23 s on 16 vCPUs (AMD EPYC).", "Together these used 38 vCPU-minutes."]}}